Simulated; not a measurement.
{"formula": "(NH4)2Ge7O15", "space_group": "C2/c", "property": "orbital make-up of the electronic states", "method": {"name": "r²SCAN, with Löwdin's projections of the states", "program": "our DFT code", "known_error": "In our tests on 61 crystals, our DFT code and VASP agreed within 0.05 eV on a centre and 1 point on a share nine times in ten, but another choice of orbitals often changes a share by 10 to 60% of itself, and typically moves a centre by 0.1 eV, or by 0.3 for an early metal's d and 0.7 for a metal's p."}, "notes": ["Our DFT code projects the states on free atoms' orbitals, made orthogonal by Löwdin's method, and our own script averages over energy, so counts and shares are approximate.", "A shell's centre is the mean energy of the middle 80% of its filled states, over all its element's atoms, and its marks are the means around their 10% and 90% points. Its count includes its share of the bonds, so a formally empty shell has one too.", "What a shell has below the lowest energy that is counted, as in the 2s bands of N, O and F, is left out, so its count can be short.", "Energies are from the valence-band top, and states are counted down to −12 eV, or −17 for Ge 4s. A shell may have gaps between its marks, so its centre is a mean and needn't be a level. Weight in a distant band can pull a mark far out, and the centre too.", "The shares of the highest filled and the lowest empty state are means over any states that are degenerate with them. Those within 0.3 eV can differ, since a flatter band nearby can outweigh that state.", "The rest of the states lies in shells that aren't named, such as most elements' outer s, or in no orbital, as between the atoms.", "The remaining notes are on the crystal's structure and ground state.", "The gap in r²SCAN is typically 20 to 30% too narrow, by our tests."], "values": {"filled_shells": {"N 2p": {"electrons_per_atom": 4.2, "centre_eV": -6.93, "lower_mark_eV": -7.3, "upper_mark_eV": -4.9}, "H 1s": {"electrons_per_atom": 0.5, "centre_eV": -6.98, "lower_mark_eV": -7.3, "upper_mark_eV": -6.4}, "Ge 4s": {"electrons_per_atom": 0.5, "centre_eV": -7.55, "lower_mark_eV": -8.9, "upper_mark_eV": -4.7}, "Ge 4p": {"electrons_per_atom": 1.0, "centre_eV": -4.25, "lower_mark_eV": -6.5, "upper_mark_eV": -2.1}, "O 2p": {"electrons_per_atom": 5.0, "centre_eV": -2.44, "lower_mark_eV": -6.3, "upper_mark_eV": -0.7}}, "shares_within_0.3_eV_of_the_valence_band_top_percent": {"O 2p": 97, "Ge 4p": 1, "the rest": 2}, "shares_within_0.3_eV_of_the_conduction_band_bottom_percent": {"Ge 4s": 49, "O 2p": 17, "H 1s": 7, "Ge 4p": 2, "the rest": 24}, "shares_of_the_highest_filled_state_percent": {"O 2p": 97, "Ge 4p": 1, "the rest": 1}, "shares_of_the_lowest_empty_state_percent": {"Ge 4s": 50, "O 2p": 15, "H 1s": 8, "Ge 4p": 1, "the rest": 25}}, "structure": {"cell": {"a": 13.073, "b": 7.295, "c": 15.207, "beta": 103.61}, "sites": [["N", "8f", 0.0447, 0.1256, 0.429], ["H", "8f", 0.034, 0.1534, 0.0784], ["H", "8f", 0.061, 0.0122, 0.9197], ["H", "8f", 0.0729, 0.2066, 0.3848], ["H", "8f", 0.0851, 0.1609, 0.4934], ["Ge", "4c", 0.25, 0.25, 0], ["Ge", "8f", 0.0448, 0.3976, 0.8532], ["Ge", "8f", 0.1836, 0.4507, 0.6238], ["Ge", "8f", 0.2403, 0.0254, 0.663], ["O", "4e", 0, 0.7182, 0.25], ["O", "8f", 0.0549, 0.4722, 0.1171], ["O", "8f", 0.1066, 0.2385, 0.9312], ["O", "8f", 0.1273, 0.4209, 0.3336], ["O", "8f", 0.1595, 0.2091, 0.6154], ["O", "8f", 0.1975, 0.1691, 0.0999], ["O", "8f", 0.2252, 0.0085, 0.2735], ["O", "8f", 0.2324, 0.493, 0.0317]], "relaxed_in": "r²SCAN", "starting_structure": "a calculated one from the Materials Project"}, "ground_state": {"method": "r²SCAN", "program": "our DFT code", "energy_above_hull_meV_per_atom": 2, "magnetic_order": "none"}, "run_times": {"this_property": ["Our DFT code, r²SCAN single point with density of states (64 atoms, 48 k-points, 324-point k-mesh for the density of states): 2.8 min on 16 vCPUs (AMD EPYC)."]}}